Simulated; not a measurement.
{"formula": "TiIrAs", "space_group": "F-43m", "property": "effective masses", "method": {"name": "r²SCAN without spin–orbit coupling or phonons, as the bare bands' conductivity masses, averaged over each edge's carriers at 300 K", "program": "The DFT code and BoltzTraP2 26.3.1", "known_error": "In our tests against HSE06 with spin–orbit coupling, r²SCAN's mean masses were 8% off for the electrons of 12 semiconductors and 13% off for the holes of nine, which were mostly too light."}, "notes": ["The distance to the next band is the least at one k-point, among the states within 0.1 eV of the edge.", "Spin–orbit coupling on its heavy atoms can change the masses markedly.", "Spin–orbit coupling splits a degenerate valence top, and in our tests on nine cubic crystals made the holes' density-of-states mass 1.8 times lighter.", "The remaining notes are on the crystal's structure and ground state.", "The gap in r²SCAN is typically 20 to 30% too narrow, by our tests.", "With spin–orbit coupling a gap in r²SCAN is usually too narrow, so it needn't be nearer the real one than the gap without."], "structure": {"cell": {"a": 5.901}, "sites": [["Ti", "4a", 0, 0, 0], ["Ir", "4c", 0.25, 0.25, 0.25], ["As", "4b", 0.5, 0.5, 0.5]], "relaxed_in": "r²SCAN", "starting_structure": "a calculated one from the Open Quantum Materials Database"}, "values": {"electron_mass_mₑ": 0.45, "electron_density_of_states_mass_mₑ": 0.52, "effective_density_of_conduction_states_at_300_K_per_cm3": 9.3e+18, "conduction_bottom_at": "Γ", "distance_to_the_next_conduction_band_eV": 0.71, "hole_mass_mₑ": 0.76, "hole_density_of_states_mass_mₑ": 2.7, "effective_density_of_valence_states_at_300_K_per_cm3": 1.1e+20, "valence_top_at": "Γ", "distance_to_the_next_valence_band_eV": 0.0}, "ground_state": {"method": "r²SCAN", "program": "dft", "energy_above_hull_meV_per_atom": 0, "magnetic_order": "none"}, "notes_on_the_results": {"notes": ["Three bands meet at the valence top."]}, "run_times": {"this_property": ["r²SCAN single point with band energies, 7 runs (3 atoms, 6×6×6 k-mesh): from 5 s (bands at 45 k-points) to 14 s (bands at 320 k-points) on 4 vCPUs, summing to 65 s.", "BoltzTraP2, band interpolation and Boltzmann transport (3 atoms, 4 bands, 719 irreducible k-points): 64 s on 4 vCPUs (AMD EPYC).", "Together these used 8.6 vCPU-minutes."]}}